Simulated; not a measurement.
{"material": "amorphous Zr₇₄Mo₂₆", "family": "amorphous metals", "design": {"base": "Zr", "second": "Mo", "second_percent": 26, "third": null, "third_percent": 0, "fourth": null, "fourth_percent": 0}, "nominal_atomic_percent": {"Mo": 26.0, "Zr": 74.0}, "method": "One cell of this glass, which learned potentials quenched from the melt and DFT then relaxed. One cell's values scatter about the glass's. So fast a quench leaves more disorder than a real glass has, and the composition may really crystallise or unmix. VASP then calculated the cells in r²SCAN at one k-point, without spin. A cell counts as relaxed if no force is over 0.15 eV/Å. For the moduli, our DFT code relaxed the atoms of this cell further, to a tolerance of 0.01 eV/Å, in r²SCAN at one k-point, at VASP's volume and with spin treated as in VASP. No atom moved by more than 0.04 Å. Our DFT code then relaxed the atoms again under each of six strains, at ±1%. A cell gives no moduli if an atom then moves by over 0.15 Å. One k-point is coarse for a metal, so a finer mesh could move the moduli either way. The moduli are Voigt's averages, an upper bound. Neighbours are counted within the mean of their solid-angle shells, and their means are over the atoms. The mean bond length averages each kind of bond's median. The formation energy is from the elements' crystals and molecules, whose runs had their own cutoff and k-meshes, with no correction.", "check_against_measurements": {"summary": "Against measurements on amorphous metals, this method's mean error, and its root-mean-square error in a change, were: density 3% high and 9% (31 cases); Young's modulus 9% low and 17% (58 cases, and 2 with no value). Over amorphous materials of all sorts, they were 1% high and 2% for 50 bond lengths, and 1% high and 13% for 53 coordination numbers. No formation energy or thermal conductivity was compared. Magnetisations were compared almost only for alloys rich in Fe, Co and Ni. The spins start parallel, so a dilute alloy can keep a moment here and really be no ferromagnet, as Co₄₅Y₅₅ did, with 0.12 T. Moduli for which DFT relaxed the atoms under strain, as here, weren't compared with measurements. In those that were, a learned potential proposed how the atoms shift, which relaxes them less fully, and so gives stiffer values. So this record's method is probably further below measured moduli, on average, than that comparison shows.", "properties": {"density": {"bar": "missed, with an error in a change of 9%, against a bar of 5.5% and 80% for predicting no change", "least_change_taken_as_resolved": "10%"}, "Young's modulus": {"bar": "unchecked", "least_change_taken_as_resolved": "22%"}}}, "atoms_in_the_cell": {"Mo": 26, "Zr": 74}, "density_g_per_cm3": 7.246, "youngs_modulus_gpa": 51.701, "mean_coordination": 12.5, "mean_bond_length_angstrom": 3.137, "formation_energy_ev_per_atom": 0.129, "bulk_modulus_gpa": 108.706, "shear_modulus_gpa": 18.195, "failures": [], "structure_from_the_learned_potential": {"cubic_cell_side_angstrom": 12.869, "positions_angstrom": {"Mo": [[4.535, 9.683, 12.086], [12.011, 9.776, 4.992], [8.625, 2.507, 3.778], [2.796, 8.997, 10.524], [4.344, 0.222, 8.461], [6.455, 9.877, 4.427], [4.16, 11.479, 0.886], [1.112, 3.908, 3.129], [6.252, 9.254, 6.811], [10.553, 5.061, 6.867], [5.217, 4.903, 11.743], [0.133, 7.396, 11.827], [0.066, 0.631, 6.861], [6.601, 2.366, 2.38], [6.307, 4.392, 9.553], [11.48, 2.544, 10.971], [8.559, 8.132, 0.527], [10.941, 0.82, 2.453], [6.098, 7.468, 0.177], [7.748, 11.716, 8.71], [0.879, 11.577, 5.506], [10.633, 7.659, 4.62], [6.898, 0.234, 0.938], [0.871, 5.382, 7.713], [1.505, 1.734, 11.632], [8.374, 0.773, 6.128]], "Zr": [[8.032, 4.798, 1.492], [11.317, 9.216, 0.328], [12.0, 12.579, 12.595], [1.681, 9.733, 0.408], [9.081, 0.552, 11.062], [0.127, 10.119, 10.685], [3.003, 0.552, 5.897], [12.28, 11.249, 2.482], [0.371, 5.791, 1.078], [4.217, 2.383, 10.546], [9.199, 3.429, 9.847], [10.842, 12.521, 4.982], [8.974, 10.603, 6.254], [10.67, 4.871, 12.351], [3.511, 2.803, 3.471], [8.03, 3.564, 6.882], [12.593, 5.722, 4.962], [9.123, 5.176, 4.478], [6.036, 4.727, 4.295], [8.174, 8.97, 8.726], [5.494, 7.514, 10.157], [6.12, 12.118, 6.389], [7.584, 9.707, 11.521], [10.887, 2.631, 5.452], [3.044, 6.853, 12.338], [0.827, 4.372, 10.937], [8.027, 12.63, 3.501], [12.538, 0.132, 9.779], [1.998, 1.82, 8.761], [6.01, 12.486, 11.378], [1.96, 0.192, 1.297], [9.484, 1.959, 0.81], [2.239, 10.538, 3.413], [10.427, 8.003, 10.698], [6.669, 10.3, 1.624], [2.582, 6.144, 3.096], [3.364, 5.277, 9.355], [4.566, 7.696, 4.867], [0.147, 8.257, 2.841], [4.192, 8.602, 1.988], [5.041, 5.062, 1.544], [11.084, 7.808, 7.289], [1.317, 8.376, 5.892], [2.672, 3.788, 0.37], [6.028, 1.87, 5.137], [11.496, 5.589, 9.437], [3.008, 5.417, 5.991], [4.535, 1.532, 0.566], [4.501, 3.008, 7.444], [6.883, 1.426, 8.837], [7.013, 2.831, 12.088], [11.159, 3.865, 2.674], [3.796, 10.464, 5.965], [9.95, 0.603, 8.033], [5.767, 5.978, 7.237], [10.125, 10.933, 10.224], [12.68, 2.572, 0.609], [8.594, 6.105, 8.479], [8.067, 7.602, 5.781], [11.895, 10.758, 7.656], [2.077, 11.207, 8.288], [7.103, 7.396, 2.881], [9.331, 11.626, 0.711], [12.026, 2.958, 8.287], [10.327, 6.788, 1.937], [7.925, 6.113, 11.433], [9.444, 9.651, 3.218], [1.21, 3.155, 5.994], [0.906, 7.63, 9.198], [5.162, 10.517, 9.189], [2.784, 12.205, 11.171], [4.804, 12.503, 3.259], [3.586, 8.045, 7.797], [0.485, 1.187, 3.784]]}}, "structure_relaxed_by_dft": {"cubic_cell_side_angstrom": 12.844, "positions_angstrom": {"Mo": [[4.5, 9.712, 12.093], [12.0, 9.682, 4.932], [8.509, 2.612, 3.737], [2.78, 9.002, 10.456], [4.214, 0.283, 8.367], [6.422, 9.901, 4.377], [4.209, 11.486, 0.871], [1.243, 3.869, 3.175], [6.232, 9.325, 6.812], [11.178, 5.177, 6.563], [5.113, 4.905, 11.603], [0.186, 7.39, 11.698], [0.02, 0.622, 6.87], [6.478, 2.401, 2.329], [6.374, 4.302, 9.527], [11.502, 2.461, 10.96], [8.576, 8.093, 0.491], [10.913, 0.803, 2.488], [6.11, 7.511, 0.204], [7.706, 11.642, 8.726], [0.856, 11.497, 5.533], [10.566, 7.549, 4.638], [6.989, 0.266, 0.97], [0.684, 5.392, 7.594], [1.45, 1.756, 11.683], [8.345, 0.776, 6.049]], "Zr": [[8.025, 4.803, 1.504], [11.294, 9.139, 0.296], [11.962, 12.603, 12.545], [1.71, 9.76, 0.417], [9.057, 0.46, 11.065], [0.136, 10.134, 10.693], [2.901, 0.568, 5.806], [12.33, 11.217, 2.405], [0.41, 5.834, 1.033], [4.055, 2.387, 10.511], [9.113, 3.334, 10.164], [10.777, 12.347, 4.934], [8.942, 10.552, 6.307], [10.665, 4.916, 12.411], [3.546, 2.795, 3.431], [8.021, 3.43, 6.991], [12.783, 5.902, 4.484], [9.047, 5.131, 4.603], [5.992, 4.762, 4.301], [8.096, 8.777, 8.701], [5.455, 7.557, 10.166], [6.087, 12.148, 6.378], [7.529, 9.778, 11.514], [10.737, 2.494, 5.406], [3.086, 6.904, 12.326], [0.898, 4.348, 11.02], [7.941, 12.605, 3.557], [12.515, 0.073, 9.691], [1.804, 2.032, 8.708], [5.939, 12.484, 11.369], [1.948, 0.29, 1.436], [9.478, 2.013, 0.733], [2.272, 10.659, 3.448], [10.39, 7.89, 10.632], [6.716, 10.32, 1.651], [2.689, 6.172, 2.972], [3.306, 5.322, 9.324], [4.587, 7.647, 4.914], [0.28, 8.35, 2.727], [4.257, 8.693, 2.074], [5.082, 5.059, 1.507], [11.07, 7.787, 7.336], [1.409, 8.327, 5.88], [2.688, 3.836, 0.409], [5.89, 1.925, 5.165], [11.657, 5.495, 9.612], [3.073, 5.261, 5.857], [4.445, 1.525, 0.518], [4.452, 3.031, 7.494], [6.803, 1.364, 8.845], [6.877, 2.763, 12.115], [11.102, 3.857, 2.746], [3.808, 10.452, 5.99], [9.884, 0.413, 8.055], [5.905, 5.967, 7.303], [10.099, 10.78, 10.177], [12.619, 2.573, 0.695], [8.97, 5.829, 8.328], [8.061, 7.606, 5.782], [11.914, 10.588, 7.626], [2.089, 11.178, 8.306], [7.134, 7.372, 2.911], [9.388, 11.587, 0.792], [11.652, 2.892, 8.239], [10.333, 6.776, 1.997], [7.836, 6.08, 11.309], [9.443, 9.668, 3.211], [0.937, 3.225, 5.959], [0.913, 7.681, 9.079], [5.09, 10.563, 9.212], [2.7, 12.25, 11.216], [4.81, 12.527, 3.272], [3.676, 8.011, 7.773], [0.404, 1.148, 3.814]]}}, "run_times": ["tight r²SCAN relaxation in our DFT code, 6 runs (100 atoms): 33 to 126 s each on 16 vCPUs (AMD EPYC).", "r²SCAN relaxations in our DFT code at a strain of each sign, 31 runs (100 atoms): 78 to 238 s each on 16 vCPUs (AMD EPYC, Intel Xeon)."]}